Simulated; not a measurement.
{"formula": "CsSb2S4", "space_group": "P-1", "property": "spin–orbit splittings at the band edges", "method": {"name": "r²SCAN with spin–orbit coupling", "program": "dft", "known_error": "In our tests on 11 semiconductors with no atom heavier than tellurium, r²SCAN's split-off energies were typically 5% under the measured ones (in Carrier and Wei, arXiv:cond-mat/0403409), while its gaps are usually too narrow, and its spin splittings have had only one test against measurement (Sakano et al., arXiv:1205.3005)."}, "notes": ["The bands, and so the gap, were made self-consistent with spin–orbit coupling, with no atom moved.", "The crystal has an inversion, which with time reversal keeps every level twofold, so no band's spins are split.", "Coordinates of k are in the reciprocal axes of the conventional cell.", "The remaining notes are on the crystal's structure and ground state.", "The gap in r²SCAN+rVV10 is typically 20 to 30% too narrow, by our tests."], "values": {"r²SCAN_gap_without_the_coupling_eV": 1.47, "r²SCAN_gap_with_the_coupling_eV": 1.46, "valence_top_at": "zone-boundary point k = (0, 0, 0.5)", "conduction_bottom_at": "zone-boundary point k = (0.5, 0.5, 0)", "valence_spin_splitting_meV": 0, "valence_spin_splitting_coefficient_α_eV_Å": 0, "conduction_spin_splitting_meV": 0, "conduction_spin_splitting_coefficient_α_eV_Å": 0}, "measured": ["Measured: band gap 2.05 eV (experimental gap quoted from McCarthy and Kanatzidis).", "Measured: optical gap 2.05 eV (at an unstated temperature)."], "structure": {"cell": {"a": 6.383, "b": 6.738, "c": 9.598, "alpha": 80.46, "beta": 88.55, "gamma": 75.43}, "sites": [["Cs", "2i", 0.177, 0.1653, 0.0667], ["Sb", "2i", 0.1612, 0.1842, 0.5468], ["Sb", "2i", 0.4195, 0.5952, 0.6763], ["S", "2i", 0.0863, 0.4779, 0.7154], ["S", "2i", 0.2068, 0.8445, 0.4072], ["S", "2i", 0.3142, 0.928, 0.7644], ["S", "2i", 0.4084, 0.577, 0.0759]], "relaxed_in": "r²SCAN+rVV10", "starting_structure": "a calculated one from the Materials Project"}, "ground_state": {"method": "r²SCAN+rVV10", "program": "dft", "energy_above_hull_meV_per_atom": 0, "magnetic_order": "none"}, "notes_on_the_results": {"notes": ["Without the coupling, neither edge is a threefold level that lies clear of the other bands, so no split-off energy is given."]}, "run_times": {"this_property": ["r²SCAN single point (14 atoms, 24 k-points): 10 s on 4 vCPUs (AMD EPYC).", "r²SCAN single point (14 atoms, 120 k-points): 11 s on 16 vCPUs (AMD EPYC).", "r²SCAN single point with band energies, 2 runs (14 atoms, 24 k-points): 11 s (bands at 44 k-points) and 16 s (bands at 115 k-points) on 16 vCPUs (AMD EPYC).", "r²SCAN single point with band energies, 2 runs (14 atoms, 24 k-points, bands at 15 k-points): 13 to 15 s each on 4 vCPUs (AMD EPYC).", "r²SCAN+SOC single point with band energies (14 atoms, 24 k-points, with a search for the band edges over many further k-points): 47 s on 16 vCPUs (AMD EPYC).", "Together these used 25 vCPU-minutes."]}}